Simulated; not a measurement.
{"formula": "Mg4In5Ga", "space_group": "P4/mmm", "property": "orbital make-up of the electronic states", "method": {"name": "r²SCAN, with Löwdin's projections of the states", "program": "our DFT code", "known_error": "In our tests on 61 crystals, our DFT code and VASP agreed within 0.05 eV on a centre and 1 point on a share nine times in ten, but another choice of orbitals often changes a share by 10 to 60% of itself, and typically moves a centre by 0.1 eV, or by 0.3 for an early metal's d and 0.7 for a metal's p."}, "notes": ["Our DFT code projects the states on free atoms' orbitals, made orthogonal by Löwdin's method, and our own script averages over energy, so counts and shares are approximate.", "A shell's centre is the mean energy of the middle 80% of its filled states, over all its element's atoms, and its marks are the means around their 10% and 90% points. Its count includes its share of the bonds, so a formally empty shell has one too.", "Energies are from the Fermi level, and states are counted down to −17 eV. A shell may have gaps between its marks, so its centre is a mean and needn't be a level. Weight in a distant band can pull a mark far out, and the centre too.", "Densities of states are of both spins, and are converged to about 5%, except beside narrow peaks and in dips. Those at the Fermi level are averaged over about 0.1 eV, so beside a steep edge they take in its tail.", "The rest of the states lies in shells that aren't named, such as most elements' outer s, or in no orbital, as between the atoms. Most metals' empty p shells aren't projected on, so their neighbours' counts and shares take in part of that weight.", "These states are calculated without spin–orbit coupling, which would split In 5p."], "structure": {"cell": {"a": 3.226, "c": 21.667}, "sites": [["Mg", "2g", 0, 0, 0.1007], ["Mg", "2g", 0, 0, 0.3007], ["In", "1c", 0.5, 0.5, 0], ["In", "2h", 0.5, 0.5, 0.2008], ["In", "2h", 0.5, 0.5, 0.4021], ["Ga", "1b", 0, 0, 0.5]], "relaxed_in": "r²SCAN", "starting_structure": "a calculated one from the Alexandria database"}, "values": {"filled_shells": {"In 5s": {"electrons_per_atom": 1.4, "centre_eV": -5.32, "lower_mark_eV": -8.5, "upper_mark_eV": -1.4}, "In 5p": {"electrons_per_atom": 2.6, "centre_eV": -3.18, "lower_mark_eV": -7.2, "upper_mark_eV": -0.6}, "Ga 4s": {"electrons_per_atom": 1.4, "centre_eV": -4.96, "lower_mark_eV": -9.3, "upper_mark_eV": -1.1}, "Ga 4p": {"electrons_per_atom": 1.7, "centre_eV": -4.02, "lower_mark_eV": -8.5, "upper_mark_eV": -0.7}}, "states_at_the_fermi_level_per_eV_per_atom": 0.37, "mean_states_per_eV_per_atom_in_ranges_from_the_fermi_level": {"−1.5 to 0 eV": 0.37, "−0.3 to 0 eV": 0.34, "0 to 0.3 eV": 0.37, "0 to 1.5 eV": 0.4}, "shares_at_the_fermi_level_percent": {"In 5p": 53, "In 5s": 15, "Ga 4p": 7, "Ga 4s": 4, "the rest": 22}, "states_at_the_fermi_level_per_eV_per_atom_of_its_element": {"In 5s": 0.11, "In 5p": 0.4, "Ga 4s": 0.13, "Ga 4p": 0.25}}, "ground_state": {"method": "r²SCAN", "program": "our DFT code", "energy_above_hull_meV_per_atom": 42, "magnetic_order": "none"}, "notes_on_the_results": {"notes": ["Within 1.5 eV of the Fermi level the density of states, per eV and atom and averaged over about 0.1 eV, is highest (0.44) at +1.40 eV. Within 1.5 eV of the Fermi level it is lowest (0.33) at −0.15 eV."]}, "run_times": {"this_property": ["Our DFT code, r²SCAN single point with density of states (10 atoms, 363 k-points, 1,200-point k-mesh for the density of states): 10 s on 16 vCPUs (AMD EPYC)."]}}